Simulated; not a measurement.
{"formula": "KV(SO4)2", "space_group": "R-3", "property": "band gap and magnetic moments under pressure", "method": {"name": "r²SCAN+U (U = 1 eV on V), from cells of slightly less and more volume with the shape and atoms relaxed, at 0 K", "program": "dft", "known_error": "In our tests of r²SCAN on nine mostly stiff crystals without moments, the gap's dE/d ln V was on average 1.0 eV from the measured one and its dE/dP 7 meV per GPa, though a soft crystal's error per GPa can be many times that, and those tests say nothing of a magnet's slopes."}, "notes": ["The remaining notes are on the crystal's structure and ground state.", "In our tests on oxides, the gap in r²SCAN with a U missed measured ones by 0.5 eV on average, and was about as often too wide as too narrow.", "r²SCAN+U can choose the wrong magnetic order, or give one to a crystal that really has none."], "caution": "Some of these results are doubtful; see the notes after them.", "values": {"gap_slope_with_pressure_meV_per_GPa": 18.3, "gap_slope_with_log_volume_eV": -0.39, "least_direct_gap_slope_with_log_volume_eV": -0.19, "log_moment_slope_with_log_volume": 0.01, "hydrostatic_bulk_modulus_GPa": 21.4}, "structure": {"cell": {"a": 4.805, "c": 23.699}, "sites": [["K", "3a", 0, 0, 0], ["V", "3b", 0, 0, 0.5], ["S", "6c", 0, 0, 0.2381], ["O", "6c", 0, 0, 0.2993], ["O", "18f", 0.0287, 0.3902, 0.8834]], "relaxed_in": "r²SCAN+U (U = 1 eV on V)", "starting_structure": "a calculated one from the Materials Project"}, "ground_state": {"method": "r²SCAN+U", "program": "dft", "energy_above_hull_meV_per_atom": 0, "band_gap_eV": 1.68, "magnetic_order": "ferromagnetic", "kind_of_order_is_decided_in_this_method": false}, "notes_on_the_results": {"notes": ["With 2% less and more volume (steps of 0.02 in ln V), and the shape and atoms relaxed, in the same magnetic order, the pressure changes by +0.45 and −0.40 GPa, which is a bulk modulus of 21.4 GPa. Each 1% of volume changes a by 0.09% and c by 0.82%.", "The r²SCAN+U gap changes by +8 meV when squeezed and by −8 meV when stretched, so dE/d ln V is −0.39 eV and dE/dP is 18.3 meV per GPa.", "The least direct gap changes by +4 meV when squeezed and by −4 meV when stretched, so its dE/d ln V is −0.19 eV and its dE/dP is 9.0 meV per GPa.", "The integral of the spin density's size, which is 0.18 μB per atom, changes by −0.02% when squeezed and by +0.01% when stretched, so d ln m/d ln V is 0.01. The net moment doesn't change.", "A slope of under 1 eV in the volume is within the method's error, so even its sign is unsure.", "The remaining notes are on the crystal's structure and ground state.", "The magnetic order is undecided, since the lowest states are too close to rank with confidence."]}, "run_times": {"this_property": ["r²SCAN+U relaxation in a fixed cell, 5 runs (12 atoms, 256 k-points, spin-polarised): from 9 s (2 steps) to 21 s (5 steps) on 16 vCPUs (AMD EPYC), summing to 78 s.", "r²SCAN+U single point with band energies, 3 runs (12 atoms, 256 k-points, spin-polarised): from 9 s (bands at 32 k-points) to 10 s (bands at 33 k-points) on 16 vCPUs (AMD EPYC), summing to 28 s.", "Together these used 28 vCPU-minutes."]}}